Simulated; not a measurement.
{"material": "amorphous SiO₂/largely crystalline HfO₂ with an oxide layer of 50% La and 50% Zr", "family": "dipole layers between amorphous silica and largely crystalline hafnia", "design": {"dopant": "Zr", "codopant": "La", "share": 50}, "added_cations_1e14_per_cm2": {"La": 3.63, "Zr": 3.63}, "method": "Learned potentials made this structure. NEP89 quenched the two films, and PET-MAD relaxed them, and then, with every mass set to 25 u, melted the middle of the stack at 5000 K, held it at 3200 K for 4.5 ps, cooled it to 1400 K in 9 ps and then to 100 K, and relaxed it. r²SCAN at 500 eV (PAW, Γ point, dipole correction) then relaxed it for up to 12 steps, towards 0.12 eV/Å. Atoms tagged 0 stayed where the potentials put them, and those tagged 2 moved as one body. The undoped stacks' and crystalline oxides' values were calculated beforehand in the DFT code, with the same PAW files. A threshold shift is the vacuum step of a blank, which is the same stack with a layer of HfO₂, less this stack's.", "check_against_measurements": "This method missed its check: for six elements, differences between mean shifts were 0.32 V off, where 0.25 was allowed and predicting no change gives 0.44. That supports a large change's direction, and not its size. The other quantities are unchecked. No measured shift was compared for Zr.", "limits": "There is no silicon channel, gate metal or fixed charge, and the layer was put at the interface by hand. The potentials have no explicit long-range electrostatics. PET-MAD's energies favour large dipoles more than r²SCAN's do, so it probably exaggerates differences between layers. The slab's free faces can set its gap. The melt's height is fixed by an assumed volume for each oxide, which the added thickness mostly repeats.", "note": "This is one small glass. Its step scatters from glass to glass by 0.6 to 1.2 V, depending on the layer, so only the mean of many is a prediction. A state's shares are as the DFT code divides it among the atoms, and another division would give other shares.", "zero_of_the_shifts": "The blank only adds HfO₂ to HfO₂, which should shift nothing, yet its vacuum step lies 0.26 ± 0.05 V from that of the stack with no layer, for an unknown cause. So the zero of these shifts is unsure by about that much, and those from the blank were mostly more negative than the measured ones.", "threshold_shift_of_all_cells_V": {"mean": -0.437, "standard_error": 0.067, "cells": 128, "mean_from_the_stack_with_no_layer": -0.173}, "r2SCAN": {"vacuum_step_hafnia_less_silica_eV": -0.923, "slab_gap_eV": 4.301, "highest_filled_state_shares": {"Si": 0.0, "O": 0.94, "Hf": 0.02, "La": 0.02, "Zr": 0.01}, "lowest_empty_state_shares": {"Si": 0.0, "O": 0.4, "Hf": 0.59, "La": 0.0, "Zr": 0.0}, "threshold_shift_V": -1.219, "largest_force_left_eV_per_angstrom": 0.116, "dopants": {"La": {"effective_coordination_number": 5.36, "oxygen_bond_angstrom": 2.421, "share_of_its_oxygens_on_Si": 0.19, "share_of_its_oxygens_on_Hf": 0.71}, "Zr": {"effective_coordination_number": 5.22, "oxygen_bond_angstrom": 2.083, "share_of_its_oxygens_on_Si": 0.39, "share_of_its_oxygens_on_Hf": 0.44}}, "Si_O_Si_bridges": 44, "oxygens_on_one_Si": 9, "O_O_bonds": 0}, "structure_from_the_learned_potentials": {"cell_angstrom": [10.5, 10.5, 29.0], "elements": "Si Si O O O Si O Si Si O O Si O O Si O O O O O O Si O O Si Si Si Si O O O Si O O O O Si O Si O O O O O Si O O O Si O O Si O Si O O Si O O O Si O Si O O O O O Si O Si O Hf O Hf O O O O O O O O O Hf Hf Hf Hf O O O O O O O Hf Hf Hf O O O O O Hf Hf O O O O Hf O Hf O O O Hf O Hf Hf O Hf O O Hf O O O O Hf Hf Hf O Hf O O O O O Hf O Hf O O O La O La Zr O O Zr O La O O O Zr La O O O Zr O O O O", "tags": "1101001110111000010010110100001001100010000000110111110001011111001110111111111111212121212221121122212222212222121221221212122121211121211112221111111111111111111111", "positions_angstrom": [[9.443, 7.152, 11.198], [5.715, 7.513, 9.304], [6.332, 1.3, 5.0], [9.42, 3.28, 10.826], [5.314, 8.679, 8.208], [4.929, 1.329, 5.854], [3.448, 1.4, 11.886], [8.43, 4.449, 10.252], [2.537, 8.561, 12.436], [9.841, 3.925, 6.727], [1.576, 4.557, 12.443], [7.708, 0.192, 12.6], [1.257, 2.275, 11.255], [1.359, 10.039, 5.247], [8.41, 9.022, 7.194], [3.289, 8.158, 5.427], [5.456, 6.79, 6.223], [5.677, 6.784, 12.838], [3.045, 9.826, 7.44], [9.927, 9.384, 6.765], [4.541, 6.466, 9.819], [8.284, 3.799, 7.189], [2.314, 2.689, 13.784], [9.748, 8.663, 10.69], [10.483, 0.13, 5.892], [6.705, 7.844, 12.198], [7.74, 1.018, 5.774], [6.879, 6.454, 6.918], [4.402, 2.863, 5.934], [0.426, 1.409, 6.762], [1.622, 8.734, 13.771], [3.821, 6.833, 6.206], [3.861, 0.31, 5.164], [3.781, 3.867, 11.601], [7.566, 2.619, 15.251], [8.003, 7.577, 6.589], [0.567, 2.962, 7.153], [3.082, 6.84, 7.684], [0.057, 2.289, 10.169], [7.867, 2.301, 6.761], [8.279, 9.181, 8.786], [9.19, 0.723, 5.021], [6.716, 6.516, 8.537], [3.444, 5.372, 5.58], [4.472, 10.071, 8.213], [1.948, 3.514, 6.579], [7.887, 0.088, 11.0], [4.167, 10.418, 9.779], [2.856, 9.693, 5.809], [8.23, 7.248, 12.277], [7.038, 4.55, 11.054], [3.363, 5.78, 8.895], [6.34, 8.126, 10.64], [6.337, 2.45, 14.24], [8.104, 3.951, 8.781], [0.556, 2.949, 8.771], [3.469, 4.04, 6.529], [1.986, 9.63, 11.267], [7.447, 10.14, 6.556], [6.802, 9.293, 12.962], [2.578, 2.848, 12.14], [2.8, 6.998, 12.042], [1.723, 5.882, 11.52], [8.708, 0.28, 16.695], [3.98, 4.497, 8.034], [5.157, 0.792, 7.387], [2.115, 5.575, 9.933], [10.016, 0.754, 9.812], [3.456, 10.443, 11.249], [7.414, 4.981, 6.493], [9.029, 9.961, 10.032], [0.34, 6.678, 11.817], [7.734, 1.484, 19.851], [5.002, 4.927, 19.725], [5.736, 8.964, 18.551], [0.149, 1.965, 18.03], [7.848, 8.236, 18.226], [7.312, 5.598, 18.302], [6.016, 7.755, 20.295], [5.905, 3.889, 13.615], [9.713, 5.704, 19.698], [9.517, 2.563, 20.374], [2.451, 9.573, 23.991], [4.537, 7.32, 18.206], [2.448, 2.889, 22.466], [0.454, 1.116, 19.818], [5.948, 8.138, 22.471], [7.954, 6.814, 19.82], [4.199, 6.734, 21.985], [5.958, 2.62, 20.324], [9.45, 9.569, 23.996], [7.698, 9.256, 22.179], [2.448, 1.513, 23.938], [2.694, 0.959, 16.236], [6.744, 1.415, 13.026], [4.201, 0.223, 23.563], [8.998, 2.379, 16.577], [5.995, 3.989, 18.359], [2.449, 6.763, 23.941], [0.699, 9.256, 22.176], [0.702, 6.735, 21.985], [0.27, 7.398, 17.8], [0.699, 4.006, 22.173], [5.949, 2.89, 22.466], [7.7, 0.222, 23.564], [2.446, 4.321, 23.992], [7.697, 6.736, 21.985], [4.99, 4.435, 16.665], [4.198, 1.485, 21.982], [7.699, 5.473, 23.565], [0.701, 1.484, 21.98], [9.449, 2.888, 22.465], [9.467, 8.125, 20.366], [5.95, 4.317, 23.995], [3.902, 10.112, 18.806], [4.198, 5.473, 23.567], [7.7, 1.484, 21.981], [2.466, 9.867, 17.352], [0.7, 5.472, 23.564], [9.449, 6.76, 23.939], [9.705, 9.366, 17.77], [4.199, 4.007, 22.178], [2.48, 8.017, 20.412], [9.449, 8.139, 22.47], [2.744, 8.155, 16.445], [4.202, 9.259, 22.174], [9.449, 1.508, 23.934], [10.42, 2.654, 15.103], [2.45, 8.139, 22.469], [3.928, 6.523, 19.893], [0.7, 0.223, 23.562], [6.2, 0.15, 19.628], [4.337, 1.334, 19.816], [2.341, 6.114, 14.884], [5.948, 9.567, 24.0], [5.063, 1.878, 15.03], [9.45, 4.319, 23.993], [2.374, 2.022, 20.086], [3.755, 2.685, 16.272], [7.546, 2.58, 18.182], [0.718, 7.19, 19.793], [5.95, 1.507, 23.933], [7.7, 4.007, 22.176], [5.946, 6.758, 23.941], [7.422, 9.282, 15.347], [10.29, 5.874, 15.19], [4.593, 6.698, 15.919], [8.615, 6.255, 16.578], [9.014, 0.09, 13.521], [2.13, 5.674, 19.452], [0.994, 7.603, 15.496], [9.346, 4.339, 17.044], [0.82, 0.706, 14.34], [7.025, 6.751, 15.606], [9.314, 8.135, 15.943], [5.572, 9.124, 16.591], [1.188, 4.399, 14.677], [0.623, 4.167, 18.525], [1.015, 9.854, 18.839], [0.688, 9.716, 16.24], [4.02, 9.328, 12.376], [5.414, 4.893, 12.062], [9.147, 0.11, 19.427], [9.081, 5.947, 10.164], [2.118, 3.881, 16.391], [4.487, 2.377, 18.119]]}, "structure_after_r2SCAN": {"cell_angstrom": [10.5, 10.5, 29.0], "elements": "Si Si O O O Si O Si Si O O Si O O Si O O O O O O Si O O Si Si Si Si O O O Si O O O O Si O Si O O O O O Si O O O Si O O Si O Si O O Si O O O Si O Si O O O O O Si O Si O Hf O Hf O O O O O O O O O Hf Hf Hf Hf O O O O O O O Hf Hf Hf O O O O O Hf Hf O O O O Hf O Hf O O O Hf O Hf Hf O Hf O O Hf O O O O Hf Hf Hf O Hf O O O O O Hf O Hf O O O La O La Zr O O Zr O La O O O Zr La O O O Zr O O O O", "tags": "1101001110111000010010110100001001100010000000110111110001011111001110111111111111212121212221121122212222212222121221221212122121211121211112221111111111111111111111", "positions_angstrom": [[9.589, 7.08, 11.159], [5.724, 7.518, 9.301], [6.332, 1.3, 5.0], [9.483, 3.17, 10.82], [5.314, 8.679, 8.208], [4.929, 1.329, 5.854], [3.538, 1.265, 11.882], [8.521, 4.368, 10.257], [2.741, 8.365, 12.402], [9.841, 3.925, 6.727], [1.711, 4.395, 12.411], [7.92, 0.109, 12.619], [1.398, 2.186, 11.17], [1.359, 10.039, 5.247], [8.41, 9.022, 7.194], [3.289, 8.158, 5.427], [5.456, 6.79, 6.223], [5.849, 6.733, 12.857], [3.045, 9.826, 7.44], [9.927, 9.384, 6.765], [4.542, 6.49, 9.796], [8.284, 3.799, 7.189], [2.526, 2.523, 13.726], [9.918, 8.544, 10.538], [10.483, 0.13, 5.892], [6.807, 7.837, 12.164], [7.74, 1.018, 5.774], [6.879, 6.454, 6.918], [4.402, 2.863, 5.934], [0.426, 1.409, 6.762], [1.898, 8.468, 13.771], [3.821, 6.833, 6.206], [3.861, 0.31, 5.164], [3.954, 3.743, 11.585], [7.862, 2.513, 15.285], [8.003, 7.577, 6.589], [0.567, 2.962, 7.153], [3.082, 6.84, 7.684], [0.146, 2.214, 10.15], [7.867, 2.301, 6.761], [8.279, 9.181, 8.786], [9.19, 0.723, 5.021], [6.716, 6.516, 8.537], [3.444, 5.372, 5.58], [4.472, 10.071, 8.213], [1.948, 3.514, 6.579], [8.075, -0.023, 11.024], [4.192, 10.395, 9.766], [2.856, 9.693, 5.809], [8.356, 7.282, 12.207], [7.152, 4.506, 11.093], [3.379, 5.778, 8.89], [6.384, 8.111, 10.629], [6.653, 2.391, 14.239], [8.104, 3.951, 8.781], [0.556, 2.949, 8.771], [3.469, 4.04, 6.529], [2.099, 9.471, 11.314], [7.447, 10.14, 6.556], [6.909, 9.274, 12.961], [2.706, 2.753, 12.09], [2.973, 6.806, 12.01], [1.821, 5.743, 11.527], [9.098, -0.062, 16.611], [3.98, 4.497, 8.034], [5.157, 0.792, 7.387], [2.15, 5.489, 9.919], [10.144, 0.673, 9.765], [3.548, 10.321, 11.248], [7.414, 4.981, 6.493], [9.161, 9.877, 9.997], [0.469, 6.592, 11.827], [8.197, 1.097, 19.777], [5.504, 4.553, 19.69], [6.195, 8.582, 18.446], [0.577, 1.522, 17.946], [8.321, 7.824, 18.129], [7.787, 5.19, 18.228], [6.483, 7.368, 20.201], [6.146, 3.858, 13.683], [10.182, 5.35, 19.594], [9.999, 2.164, 20.287], [2.934, 9.142, 23.9], [4.999, 6.944, 18.111], [2.932, 2.458, 22.374], [0.924, 0.691, 19.735], [6.432, 7.707, 22.38], [8.415, 6.431, 19.736], [4.682, 6.304, 21.894], [6.425, 2.218, 20.243], [9.934, 9.138, 23.905], [8.182, 8.826, 22.087], [2.932, 1.082, 23.847], [3.114, 0.632, 16.137], [7.112, 1.459, 12.966], [4.684, -0.207, 23.472], [9.366, 2.043, 16.514], [6.435, 3.614, 18.298], [2.933, 6.332, 23.85], [1.183, 8.825, 22.084], [1.186, 6.305, 21.893], [0.752, 7.043, 17.681], [1.182, 3.576, 22.082], [6.433, 2.459, 22.375], [8.184, -0.209, 23.473], [2.93, 3.89, 23.901], [8.181, 6.306, 21.894], [5.355, 4.11, 16.665], [4.682, 1.054, 21.891], [8.183, 5.042, 23.473], [1.185, 1.054, 21.889], [9.933, 2.458, 22.374], [9.939, 7.733, 20.272], [6.434, 3.887, 23.904], [4.359, 9.722, 18.704], [4.682, 5.042, 23.475], [8.184, 1.054, 21.89], [2.9, 9.546, 17.259], [1.184, 5.041, 23.472], [9.933, 6.329, 23.847], [10.123, 9.032, 17.694], [4.683, 3.576, 22.086], [2.969, 7.624, 20.323], [9.933, 7.708, 22.378], [3.219, 7.882, 16.307], [4.686, 8.828, 22.083], [9.933, 1.078, 23.843], [10.724, 2.283, 15.012], [2.934, 7.708, 22.377], [4.4, 6.133, 19.798], [1.184, -0.207, 23.47], [6.667, -0.233, 19.512], [4.812, 0.923, 19.729], [2.713, 5.741, 14.888], [6.432, 9.136, 23.909], [5.365, 1.724, 14.912], [9.934, 3.888, 23.902], [2.832, 1.63, 19.989], [4.116, 2.389, 16.28], [8.006, 2.227, 18.133], [1.202, 6.841, 19.677], [6.434, 1.076, 23.842], [8.184, 3.576, 22.084], [6.43, 6.327, 23.85], [7.887, 8.887, 15.218], [10.628, 5.606, 15.073], [5.024, 6.339, 15.835], [9.053, 5.898, 16.517], [9.229, -0.129, 13.512], [2.604, 5.316, 19.314], [1.398, 7.278, 15.489], [9.87, 3.976, 16.954], [1.192, 0.407, 14.296], [7.47, 6.367, 15.532], [9.757, 7.802, 15.884], [6.057, 8.764, 16.5], [1.47, 4.082, 14.734], [1.044, 3.739, 18.562], [1.462, 9.427, 18.786], [1.108, 9.392, 16.201], [4.193, 9.179, 12.295], [5.549, 4.802, 12.123], [9.588, -0.285, 19.36], [9.211, 5.846, 10.17], [2.444, 3.508, 16.411], [4.954, 1.989, 18.052]]}, "run_times": ["melt and quench of 2 cells with the learned potential PET-MAD, 64 runs (166 atoms): 2,901 to 5,282 s each on 4 vCPUs (AMD EPYC, Intel Xeon).", "r²SCAN relaxation, 128 runs (166 atoms): 140 to 1,942 s each on 16 vCPUs (AMD EPYC, Intel Xeon).", "HSE06 single point, 4 runs (166 atoms): 425 to 568 s each on 16 vCPUs (AMD EPYC)."]}